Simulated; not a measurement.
{"film": "amorphous La₂O₃", "guest": "Li", "method": "Plane-wave PAW DFT in our DFT code, at Γ, in fixed periodic cells with one added atom of the guest. Many starts were proposed by a learned potential, and r²SCAN found every structure here, with a cutoff of 330 eV, coarse grids and a held total spin. Energies are single points at those structures, with a free spin and the program's search for lower electronic states, in r²SCAN, r²SCAN+rVV10 and PBEsol at 570 eV, and in HSE06 and DD-PBE0 at 510 eV. (The cutoffs are smooth, and the program's warnings quote their upper ends, 10% higher.) Another method may prefer another site, spin or path than r²SCAN's. DD-PBE0 is PBE0 with 1/ε∞ of exact exchange, here 0.24. A full shell with a wide gap was tested for a magnetic state only in r²SCAN. There is no spin–orbit coupling, and no thermal or zero-point term. A cell's highest filled and lowest empty Kohn–Sham levels are given where they lie at the guest, shifted for its images, which can put them outside the gap.", "cells": "The film is modelled by 6 periodic cells, with no surface, which were chosen from 9 for a low energy and a wide gap. First the learned potential PET-MAD-S 1.6 quenched them from the melt at a median rate of about 400 K/ps, with springs to keep hot anions from pairing. r²SCAN, in an earlier build of our DFT code, then aged each by keeping whichever of over 100 local disturbances lowered it, and r²SCAN+rVV10 relaxed it to zero stress. This record uses 2 of them. Cell 2 is left out, as its film partly crystallised during the searches.", "check_against_measurements": "We found no measured energy of solution or charge level to check these against. Ten ions' bonds in silica, two silicate glasses and As₂Se₃ were a mean of 3.7% from those in X-ray absorption, and mostly too long, which missed our mark of 3%. The measured ions have compensating charges nearby, which these lack, and six are in a glass of another composition.", "known_errors": "Cells scatter by a median 0.14 eV, and in 10 trials another seed's first search moved the stablest energy by a mean of 0.15 eV (each about 6% of a typical one), and at worst by 0.65 eV. In cells four times as large, 9 energies at charge +1 moved by a mean of 0.02 eV (about 1%), 16 at +2 by 0.10 eV (2%), and 10 at higher charges by 0.25 eV (5%), and at worst by 0.53 eV. About a tenth of charged sites have a potential that is centred away from the guest, and can be further off. VASP's r²SCAN, at the same structures, differed from 21 energies of solution by a mean of 0.04 eV (1.5%). A search twice as hard found a site over 0.1 eV lower for 16 of 81 charges, and ended that much higher for 3. Real films have rarer and deeper sites, and other defects, than a few small cells do, and their density may differ.", "film_alone": {"atoms_in_a_cell": {"La": 42, "O": 63}, "density_g_per_cm3": 6.2, "r²SCAN_permittivity_at_Γ_as_a_median_of_three_cells": {"static": 26.45, "optical": 4.24}, "gap_at_Γ_eV": {"r²SCAN": 3.77, "r²SCAN+rVV10": 3.68, "PBEsol": 3.3, "HSE06": 4.79, "DD-PBE0": 5.44}}, "definitions": "An energy of solution is that of moving one atom from its own crystal (bcc Li, relaxed in each semilocal method on a dense mesh), or from the vacuum, to the lowest site found in a cell. Any electrons go to or from the middle of that method's gap. A real contact sets another Fermi level, and each eV higher adds the charge × 1 eV, so a negative energy needn't mean that the metal dissolves. A charge is the whole cell's, and needn't be the guest's oxidation state. Its images are corrected by Kumagai and Oba's scheme. Charges from 0 to +1 were tried. A learned potential relaxed over 100 starts in a cell, in its voids and its bonds, and at each charge r²SCAN relaxed the lowest few and some others. In cell 2 r²SCAN also started from low sites found there for Sb, Cu and In. The guest replaces no atom, so a slow reaction with the film could end lower. A charge has values only if r²SCAN leaves no loose electron, hole or spin in the film in at least half of the cells, though the film's own bonds may take up or give a pair of electrons. A level under 0 or over the gap lies in a band. Two of the film's atoms count as bonded up to 0.33 Å over their covalent radii's sum, unless both are Si, Ge, B or P and they share two or more N, O or C neighbours. A bond is listed as broken or made only if their distance also changes by over 0.5 Å, and a metal's contacts with metals, Si or Ge aren't listed.", "stablest_charge_at_mid-gap": {"r²SCAN": "+1", "r²SCAN+rVV10": "+1", "PBEsol": "+1", "HSE06": "+1", "DD-PBE0": "+1"}, "its_mean_energy_of_solution_eV": {"from_its_crystal": {"r²SCAN": -1.91, "r²SCAN+rVV10": -2.02, "PBEsol": -1.83}, "from_the_free_atom": {"r²SCAN": -3.49, "r²SCAN+rVV10": -3.64, "PBEsol": -3.51, "HSE06": -3.59, "DD-PBE0": -3.59}}, "references'_moments_μB": {"the_free_atom": 1.0}, "methods_agree_on": {"the_sign_from_its_crystal": true, "the_sign_from_the_free_atom": true}, "by_charge": {"+1": {"mean_from_its_crystal_eV": {"r²SCAN": -1.91, "r²SCAN+rVV10": -2.02, "PBEsol": -1.83}, "mean_from_the_free_atom_eV": {"r²SCAN": -3.49, "r²SCAN+rVV10": -3.64, "PBEsol": -3.51, "HSE06": -3.59, "DD-PBE0": -3.59}, "r²SCAN_lowest_sites": {"cell 1": {"from_its_crystal_eV": -1.93, "charge_correction_in_that_eV": 0.07, "film's_bonds_changed": {"broken": {"La–O": 2}, "made": {"La–O": 1}}, "neighbours_Å": "O 1.81, O 1.87, O 1.99", "guest's_Bader_charge_e": 0.88, "cell's_moment_μB": 0, "atoms_within_3.6_Å_of_the_guest_xyz": "O 1.22 -1.08 0.81; O -1.76 0.32 0.53; O 0.81 1.30 -1.27; La -1.36 2.72 -0.43; La 2.84 -0.79 -0.97; La -0.28 0.38 -3.18; O 1.24 -1.41 -2.62; O -1.75 -1.43 -2.45; La 2.09 0.35 2.62"}, "cell 3": {"from_its_crystal_eV": -1.9, "charge_correction_in_that_eV": 0.03, "film's_bonds_changed": {"broken": {"La–O": 1}, "made": {"La–O": 1}}, "neighbours_Å": "O 1.88, O 1.97, O 2.04, O 2.15, La 2.83", "guest's_Bader_charge_e": 0.88, "cell's_moment_μB": 0, "atoms_within_3.6_Å_of_the_guest_xyz": "O 0.79 1.23 -1.18; O -0.20 -1.95 -0.13; O 1.45 -0.19 1.43; O -1.63 1.03 0.96; La -1.72 -1.39 1.75; La -0.95 2.76 -0.57; La 2.16 -2.05 -0.07; La 2.81 1.55 0.23; La 0.36 1.56 2.87; La 1.68 0.14 -3.06"}}}}, "charges_with_no_value": {"0": "In r²SCAN an electron lies in the film, away from the guest, in most or all of the cells."}, "run_times": ["the guest's starting places, by geometry alone, 2 runs: 8 to 11 s each on 4 vCPUs (AMD EPYC).", "relaxations with a learned potential, and not DFT, 8 runs (106 atoms): 3 to 18 s each on one shared H100.", "relaxations at each charge, in r²SCAN at the searches' cutoff, in our DFT code, 2 runs (106 atoms): 1,164 to 1,412 s each on 8 vCPUs (AMD EPYC).", "single points in r²SCAN, then r²SCAN+rVV10, then PBEsol, with the search for lower states, in our DFT code, 4 runs (105 to 106 atoms): 85 to 126 s each on 8 vCPUs (AMD EPYC).", "single points in HSE06, then DD-PBE0, with the search for lower states, in our DFT code, 2 runs (105 atoms): 14 to 15 s each on one H200.", "relaxations of the film with the guest taken out, in r²SCAN at the searches' cutoff, in our DFT code, 2 runs (105 atoms): 591 to 679 s each on 4 vCPUs (Intel Xeon).", "single points in HSE06, then DD-PBE0, with the search for lower states, in our DFT code (106 atoms): 16 s on one H100.", "relaxations at each charge, in r²SCAN at the searches' cutoff, in our DFT code: 2 s on 4 vCPUs (Intel Xeon).", "single points in HSE06, then DD-PBE0, with the search for lower states, in our DFT code (106 atoms): 283 s on 16 vCPUs (AMD EPYC).", "the free atom in r²SCAN, in our DFT code (1 atoms): 29 s on 8 vCPUs (AMD EPYC).", "the free atom in r²SCAN+rVV10, in our DFT code (1 atoms): 35 s on 8 vCPUs (AMD EPYC).", "the free atom in PBEsol, in our DFT code (1 atoms): 17 s on 8 vCPUs (AMD EPYC).", "the free atom in HSE06, in our DFT code (1 atoms): 22 s on 8 vCPUs (AMD EPYC).", "the free atom in DD-PBE0, in our DFT code (1 atoms): 22 s on 8 vCPUs (AMD EPYC).", "the guest's own crystal, relaxed in r²SCAN, in our DFT code (1 atoms): 8 s on 8 vCPUs (AMD EPYC).", "the guest's own crystal, relaxed in r²SCAN+rVV10, in our DFT code (1 atoms): 10 s on 8 vCPUs (AMD EPYC).", "the guest's own crystal, relaxed in PBEsol, in our DFT code (1 atoms): 7 s on 8 vCPUs (AMD EPYC)."]}